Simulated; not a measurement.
{"formula": "P2SeO7", "space_group": "Pa-3", "property": "effective masses", "method": {"name": "r²SCAN without spin–orbit coupling or phonons, as the bare bands' conductivity masses, averaged over each edge's carriers at 300 K", "program": "The DFT code and BoltzTraP2 26.3.1", "known_error": "We have no test on bands as narrow as its holes', whose masses depend strongly on the functional, and whose real carriers often hop as small polarons, while in our tests the electrons' masses of 12 semiconductors were 8% off HSE06's."}, "notes": ["The distance to the next band is the least at one k-point, among the states within 0.1 eV of the edge.", "The remaining notes are on the crystal's structure and ground state.", "The gap in r²SCAN is typically 20 to 30% too narrow, by our tests."], "values": {"electron_mass_mₑ": 1.5, "electron_density_of_states_mass_mₑ": 4.0, "effective_density_of_conduction_states_at_300_K_per_cm3": 2e+20, "conduction_bottom_at": "R", "distance_to_the_next_conduction_band_eV": 0.0, "hole_mass_mₑ": 5.9, "hole_density_of_states_mass_mₑ": 20, "effective_density_of_valence_states_at_300_K_per_cm3": 2.2e+21, "valence_top_at": "R", "distance_to_the_next_valence_band_eV": 0.0}, "structure": {"cell": {"a": 8.154}, "sites": [["P", "8c", 0.3876, 0.3876, 0.3876], ["Se", "4a", 0, 0, 0], ["O", "4b", 0.5, 0.5, 0.5], ["O", "24d", 0.0462, 0.7141, 0.3903]], "relaxed_in": "r²SCAN", "starting_structure": "a calculated one from the Open Quantum Materials Database"}, "ground_state": {"method": "r²SCAN", "program": "dft", "energy_above_hull_meV_per_atom": 114, "magnetic_order": "none"}, "notes_on_the_results": {"notes": ["Four bands meet at the conduction bottom, to within 5 meV.", "Four bands meet at the valence top, to within 5 meV."]}, "run_times": {"this_property": ["r²SCAN single point with band energies, 6 runs (40 atoms, 3×3×3 k-mesh): from 8 s (bands at 11 k-points) to 59 s (bands at 320 k-points) on 16 vCPUs (AMD EPYC), summing to 3.5 min.", "r²SCAN single point with band energies (40 atoms, 3×3×3 k-mesh, bands at 1 k-point): 13 s on 4 vCPUs (AMD EPYC).", "BoltzTraP2, band interpolation and Boltzmann transport (40 atoms, 12 bands, 385 irreducible k-points): 12 s on 4 vCPUs (AMD EPYC).", "Together these used 58 vCPU-minutes."]}}